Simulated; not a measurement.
{"formula": "CaCrO2Br", "space_group": "C2/m", "property": "effective masses", "method": {"name": "r²SCAN+U without spin–orbit coupling or phonons, as the bare bands' conductivity masses, averaged over each edge's carriers at 300 K", "program": "The DFT code and BoltzTraP2 26.3.1"}, "notes": ["A carrier's mass is the harmonic mean over directions.", "The distance to the next band is the least at one k-point, among the states within 0.1 eV of the edge.", "The moments are held in their order, which a real crystal may have lost at 300 K. Another order, even of nearly the same energy, can halve or double a heavy mass.", "Values are capped at 50 mₑ. A heavier mass is only rough, and the interpolation's noise can make it far too light.", "These masses can depend strongly on the U, and with the same U two codes differed by a quarter in one of our tests. Real carriers in such a crystal may hop as small polarons, which are left out.", "Coordinates of k are in the reciprocal axes of the conventional cell.", "The remaining notes are on the crystal's structure and ground state.", "In our tests on oxides, the gap in r²SCAN with a U missed measured ones by 0.5 eV on average, and was about as often too wide as too narrow.", "r²SCAN+U can choose the wrong magnetic order, or give one to a crystal that really has none."], "caution": "Some of these results are doubtful; see the notes after them.", "values": {"electron_mass_mₑ": 4.3, "electron_masses_by_direction_mₑ": {"at 4° from [101]": 2.2, "along b": 4.8, "at 10° from [10−1]": 28}, "electron_density_of_states_mass_mₑ": 9.6, "effective_density_of_conduction_states_at_300_K_per_cm3": 7.5e+20, "conduction_bottom_at": "near k = (0, 0.49, 0)", "distance_to_the_next_conduction_band_of_its_spin_eV": 0.33, "hole_mass_mₑ": 3.4, "hole_masses_by_direction_mₑ": {"along b": 1.1, "at 6° from the normal to the bc plane": "over 50", "at 6° from c": "over 50"}, "hole_density_of_states_mass_mₑ": 11, "effective_density_of_valence_states_at_300_K_per_cm3": 9.7e+20, "valence_top_at": "near k = (0, 0.49, 0)", "distance_to_the_next_valence_band_of_its_spin_eV": 0.15}, "structure": {"cell": {"a": 9.941, "b": 3.939, "c": 8.974, "beta": 106.42}, "sites": [["Ca", "4i", 0.087, 0, 0.2679], ["Cr", "4i", 0.3508, 0, 0.9777], ["O", "4i", 0.1799, 0, 0.0486], ["O", "4i", 0.4864, 0, 0.8517], ["Br", "4i", 0.1723, 0, 0.6337]], "relaxed_in": "r²SCAN+U (U = 1 eV on Cr)", "starting_structure": "a guess, made by putting other elements into a structure that a learned potential had relaxed, and scaling its cell"}, "ground_state": {"method": "r²SCAN+U", "program": "dft", "energy_above_hull_meV_per_atom": 93, "magnetic_order": "antiferromagnetic"}, "notes_on_the_results": {"notes": ["Holes, whose edge lies at a point near k = (0, 0.49, 0): 1.15 mₑ along b, 690 at 6° from the normal to the bc plane and 1500 at 6° from c, with a harmonic mean of 3.45. Their density-of-states mass, with all bands and valleys, is 11.5 mₑ. At the edge's own wavevector, the next band of its spin lies 0.24 eV lower. Among the states within 0.1 eV of the edge, that vertical distance falls to about 0.15 eV."], "on_the_method": {"known_error": "We have no test on magnets or on bands as narrow as its electrons' and holes', whose masses depend strongly on the functional and the U, and whose real carriers often hop as small polarons."}}, "run_times": {"this_property": ["r²SCAN+U single point with band energies, 6 runs (10 atoms, 240 k-points, spin-polarised): from 13 s (bands at 112 k-points) to 71 s (bands at 281 k-points) on 16 vCPUs, summing to 3.2 min.", "BoltzTraP2, band interpolation and Boltzmann transport (10 atoms, 10 bands, 489 irreducible k-points): 9 s on 4 vCPUs (AMD EPYC).", "Together these used 53 vCPU-minutes."]}}